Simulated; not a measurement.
{"series": "On the (10-14) face of a dichloride of the CdCl₂ type, a metal atom takes 2 NH₂ in exchange for the surface's halide", "what_changes": "the compound", "about": "These values are gathered from the members' own records, and the series may have further members that aren't given here. A pair of members is compared in the methods that have both. The methods disagree on it if two put it in opposite orders, each by more than any stated margin, and it's otherwise too close to tell if one is within that margin. Signs are counted likewise. A percentage is null where the mean size is within the margin. Agreement between methods doesn't show that they're right.", "quantities": [{"quantity": "the energy to take up the last ligand from its acid, in eV", "methods_and_checks": ["A model of a step in thermal atomic layer etching. Materials and reagents are varied systematically, so this pair needn't be a known or workable etch. Each value is the energy of its equation's right side less the left, so a large positive one is a very unfavourable step. What isn't in square brackets is a gas. Each gas is the one written molecule, though some would condense or form dimers, as those of Al and Ga do strongly. Plane-wave PAW DFT, with no zero-point terms. Learned potentials proposed the structures, r²SCAN+rVV10 converged them, and any other method is a single point on those. RPBE has no dispersion term, so can put a state that dispersion binds, as it does a large adsorbed molecule, far too high. This sort missed our check against the temperatures at which chlorosilanes and TiCl₄ begin to etch fluoride powders, which tests only an order. Over 17 cases, the energy of an atom's whole removal from one flat face in r²SCAN+rVV10 put 28 of 38 like pairs (74%) in the measured order, where the mark was 75% and chance gives 50%. Those cases rest on seven slabs, and no other ligand or sort of surface was tested. With two or more ligands on the atom, one search alone can miss a far lower form. "], "members": [{"member": "MgCl₂", "note": "[Mg with 1 NH₂] + NH₃ → [Mg with 2 NH₂] + HCl.", "r²SCAN+rVV10": 1.09, "HSE06-D3(BJ)": 1.1, "rev-vdW-DF2": 0.99, "RPBE": 0.99, "ωB97M-V": 1.05}, {"member": "MnCl₂", "note": "[Mn with 1 NH₂] + NH₃ → [Mn with 2 NH₂] + HCl.", "r²SCAN+rVV10": 1.06, "HSE06-D3(BJ)": 1.08, "rev-vdW-DF2": 0.96, "RPBE": 0.96, "ωB97M-V": 1.05}, {"member": "NiCl₂", "note": "[Ni with 1 NH₂] + NH₃ → [Ni with 2 NH₂] + HCl. HSE06-D3(BJ), RPBE and rev-vdW-DF2 are less sure here.", "r²SCAN+rVV10": 0.87, "HSE06-D3(BJ)": 0.88, "rev-vdW-DF2": 0.78, "RPBE": 0.79}], "agreement": {"margin": 0.03, "all methods but RPBE": {"on_each_member's_sign": {"agree": 3, "disagree": 0}, "on_each_pair's_order": {"agree": 2, "disagree": 0, "too_close_to_tell": 1}}, "all methods": {"on_each_member's_sign": {"agree": 3, "disagree": 0}, "on_each_pair's_order": {"agree": 2, "disagree": 0, "too_close_to_tell": 1}}, "HSE06-D3(BJ) against r²SCAN+rVV10": {"on_each_member's_sign": {"agree": 3, "disagree": 0}, "on_each_pair's_order": {"agree": 2, "disagree": 0, "too_close_to_tell": 1}, "mean_difference": 0.0133, "mean_absolute_difference_as_percent_of_the_mean_size": 1.3, "mean_absolute_difference_in_changes_between_members_as_percent_of_their_mean_size": 4.5}, "rev-vdW-DF2 against r²SCAN+rVV10": {"on_each_member's_sign": {"agree": 3, "disagree": 0}, "on_each_pair's_order": {"agree": 2, "disagree": 0, "too_close_to_tell": 1}, "mean_difference": -0.0967, "mean_absolute_difference_as_percent_of_the_mean_size": 9.6, "mean_absolute_difference_in_changes_between_members_as_percent_of_their_mean_size": 4.5}, "ωB97M-V against r²SCAN+rVV10": {"on_each_member's_sign": {"agree": 2, "disagree": 0}, "on_each_pair's_order": {"agree": 0, "disagree": 0, "too_close_to_tell": 1}, "mean_difference": -0.025, "mean_absolute_difference_as_percent_of_the_mean_size": 2.3, "mean_absolute_difference_in_changes_between_members_as_percent_of_their_mean_size": 100.0}, "RPBE against r²SCAN+rVV10": {"on_each_member's_sign": {"agree": 3, "disagree": 0}, "on_each_pair's_order": {"agree": 2, "disagree": 0, "too_close_to_tell": 1}, "mean_difference": -0.0933, "mean_absolute_difference_as_percent_of_the_mean_size": 9.3, "mean_absolute_difference_in_changes_between_members_as_percent_of_their_mean_size": 9.1}}}, {"quantity": "the energy for the atom to leave with its ligands, in eV", "methods_and_checks": ["A model of a step in thermal atomic layer etching. Materials and reagents are varied systematically, so this pair needn't be a known or workable etch. Each value is the energy of its equation's right side less the left, so a large positive one is a very unfavourable step. What isn't in square brackets is a gas. Each gas is the one written molecule, though some would condense or form dimers, as those of Al and Ga do strongly. Plane-wave PAW DFT, with no zero-point terms. Learned potentials proposed the structures, r²SCAN+rVV10 converged them, and any other method is a single point on those. RPBE has no dispersion term, so can put a state that dispersion binds, as it does a large adsorbed molecule, far too high. This sort missed our check against the temperatures at which chlorosilanes and TiCl₄ begin to etch fluoride powders, which tests only an order. Over 17 cases, the energy of an atom's whole removal from one flat face in r²SCAN+rVV10 put 28 of 38 like pairs (74%) in the measured order, where the mark was 75% and chance gives 50%. Those cases rest on seven slabs, and no other ligand or sort of surface was tested. With two or more ligands on the atom, one search alone can miss a far lower form. "], "members": [{"member": "MgCl₂", "note": "[Mg with 2 NH₂] → [vacancy] + Mg(NH₂)₂.", "r²SCAN+rVV10": 4.39, "HSE06-D3(BJ)": 4.45, "rev-vdW-DF2": 4.06, "RPBE": 3.05, "ωB97M-V": 4.37}, {"member": "MnCl₂", "note": "[Mn with 2 NH₂] → [vacancy] + Mn(NH₂)₂.", "r²SCAN+rVV10": 3.51, "HSE06-D3(BJ)": 3.72, "rev-vdW-DF2": 2.94, "RPBE": 1.81, "ωB97M-V": 3.84}, {"member": "NiCl₂", "note": "[Ni with 2 NH₂] → [vacancy] + Ni(NH₂)₂. In r²SCAN+rVV10 another spin of Ni(NH₂)₂ lies within 0.3 eV, which the other methods didn't calculate and may prefer. HSE06-D3(BJ), RPBE and rev-vdW-DF2 are less sure here.", "r²SCAN+rVV10": 3.93, "HSE06-D3(BJ)": 3.82, "rev-vdW-DF2": 3.0, "RPBE": 1.81}], "agreement": {"margin": 0.03, "all methods but RPBE": {"on_each_member's_sign": {"agree": 3, "disagree": 0}, "on_each_pair's_order": {"agree": 3, "disagree": 0}}, "all methods": {"on_each_member's_sign": {"agree": 3, "disagree": 0}, "on_each_pair's_order": {"agree": 2, "disagree": 0, "too_close_to_tell": 1}}, "HSE06-D3(BJ) against r²SCAN+rVV10": {"on_each_member's_sign": {"agree": 3, "disagree": 0}, "on_each_pair's_order": {"agree": 3, "disagree": 0}, "mean_difference": 0.0533, "mean_absolute_difference_as_percent_of_the_mean_size": 3.2, "mean_absolute_difference_in_changes_between_members_as_percent_of_their_mean_size": 36.4}, "rev-vdW-DF2 against r²SCAN+rVV10": {"on_each_member's_sign": {"agree": 3, "disagree": 0}, "on_each_pair's_order": {"agree": 3, "disagree": 0}, "mean_difference": -0.61, "mean_absolute_difference_as_percent_of_the_mean_size": 15.5, "mean_absolute_difference_in_changes_between_members_as_percent_of_their_mean_size": 68.2}, "ωB97M-V against r²SCAN+rVV10": {"on_each_member's_sign": {"agree": 2, "disagree": 0}, "on_each_pair's_order": {"agree": 1, "disagree": 0}, "mean_difference": 0.155, "mean_absolute_difference_as_percent_of_the_mean_size": 4.4, "mean_absolute_difference_in_changes_between_members_as_percent_of_their_mean_size": 39.8}, "RPBE against r²SCAN+rVV10": {"on_each_member's_sign": {"agree": 3, "disagree": 0}, "on_each_pair's_order": {"agree": 2, "disagree": 0, "too_close_to_tell": 1}, "mean_difference": -1.72, "mean_absolute_difference_as_percent_of_the_mean_size": 43.6, "mean_absolute_difference_in_changes_between_members_as_percent_of_their_mean_size": 88.6}}}, {"quantity": "the energy of the whole removal from this site, in eV", "methods_and_checks": ["A model of a step in thermal atomic layer etching. Materials and reagents are varied systematically, so this pair needn't be a known or workable etch. Each value is the energy of its equation's right side less the left, so a large positive one is a very unfavourable step. What isn't in square brackets is a gas. Each gas is the one written molecule, though some would condense or form dimers, as those of Al and Ga do strongly. Plane-wave PAW DFT, with no zero-point terms. Learned potentials proposed the structures, r²SCAN+rVV10 converged them, and any other method is a single point on those. RPBE has no dispersion term, so can put a state that dispersion binds, as it does a large adsorbed molecule, far too high. This sort missed our check against the temperatures at which chlorosilanes and TiCl₄ begin to etch fluoride powders, which tests only an order. Over 17 cases, the energy of an atom's whole removal from one flat face in r²SCAN+rVV10 put 28 of 38 like pairs (74%) in the measured order, where the mark was 75% and chance gives 50%. Those cases rest on seven slabs, and no other ligand or sort of surface was tested. With two or more ligands on the atom, one search alone can miss a far lower form. "], "members": [{"member": "MgCl₂", "note": "[surface] + 2 NH₃ → [vacancy] + Mg(NH₂)₂ + 2 HCl.", "r²SCAN+rVV10": 6.48, "HSE06-D3(BJ)": 6.56, "rev-vdW-DF2": 5.96, "RPBE": 4.96, "ωB97M-V": 6.39}, {"member": "MnCl₂", "note": "[surface] + 2 NH₃ → [vacancy] + Mn(NH₂)₂ + 2 HCl.", "r²SCAN+rVV10": 5.55, "HSE06-D3(BJ)": 5.8, "rev-vdW-DF2": 4.79, "RPBE": 3.66, "ωB97M-V": 5.86}, {"member": "NiCl₂", "note": "[surface] + 2 NH₃ → [vacancy] + Ni(NH₂)₂ + 2 HCl. In r²SCAN+rVV10 another spin of Ni(NH₂)₂ lies within 0.3 eV, which the other methods didn't calculate and may prefer. RPBE and rev-vdW-DF2 are less sure here.", "r²SCAN+rVV10": 5.53, "HSE06-D3(BJ)": 5.43, "rev-vdW-DF2": 4.46, "RPBE": 3.25, "ωB97M-V": 5.59}], "agreement": {"margin": 0.03, "all methods but RPBE": {"on_each_member's_sign": {"agree": 3, "disagree": 0}, "on_each_pair's_order": {"agree": 2, "disagree": 0, "too_close_to_tell": 1}}, "all methods": {"on_each_member's_sign": {"agree": 3, "disagree": 0}, "on_each_pair's_order": {"agree": 2, "disagree": 0, "too_close_to_tell": 1}}, "HSE06-D3(BJ) against r²SCAN+rVV10": {"on_each_member's_sign": {"agree": 3, "disagree": 0}, "on_each_pair's_order": {"agree": 2, "disagree": 0, "too_close_to_tell": 1}, "mean_difference": 0.0767, "mean_absolute_difference_as_percent_of_the_mean_size": 2.4, "mean_absolute_difference_in_changes_between_members_as_percent_of_their_mean_size": 36.8}, "rev-vdW-DF2 against r²SCAN+rVV10": {"on_each_member's_sign": {"agree": 3, "disagree": 0}, "on_each_pair's_order": {"agree": 2, "disagree": 0, "too_close_to_tell": 1}, "mean_difference": -0.783, "mean_absolute_difference_as_percent_of_the_mean_size": 13.4, "mean_absolute_difference_in_changes_between_members_as_percent_of_their_mean_size": 57.9}, "ωB97M-V against r²SCAN+rVV10": {"on_each_member's_sign": {"agree": 3, "disagree": 0}, "on_each_pair's_order": {"agree": 2, "disagree": 0, "too_close_to_tell": 1}, "mean_difference": 0.0933, "mean_absolute_difference_as_percent_of_the_mean_size": 2.6, "mean_absolute_difference_in_changes_between_members_as_percent_of_their_mean_size": 42.1}, "RPBE against r²SCAN+rVV10": {"on_each_member's_sign": {"agree": 3, "disagree": 0}, "on_each_pair's_order": {"agree": 2, "disagree": 0, "too_close_to_tell": 1}, "mean_difference": -1.9, "mean_absolute_difference_as_percent_of_the_mean_size": 32.4, "mean_absolute_difference_in_changes_between_members_as_percent_of_their_mean_size": 80.0}}}, {"quantity": "the energy of the whole removal from the bulk crystal, in eV", "methods_and_checks": ["A model of a step in thermal atomic layer etching. Materials and reagents are varied systematically, so this pair needn't be a known or workable etch. Each value is the energy of its equation's right side less the left, so a large positive one is a very unfavourable step. What isn't in square brackets is a gas. Each gas is the one written molecule, though some would condense or form dimers, as those of Al and Ga do strongly. Plane-wave PAW DFT, with no zero-point terms. Learned potentials proposed the structures, r²SCAN+rVV10 converged them, and any other method is a single point on those. RPBE has no dispersion term, so can put a state that dispersion binds, as it does a large adsorbed molecule, far too high. This sort missed our check against the temperatures at which chlorosilanes and TiCl₄ begin to etch fluoride powders, which tests only an order. Over 17 cases, the energy of an atom's whole removal from one flat face in r²SCAN+rVV10 put 28 of 38 like pairs (74%) in the measured order, where the mark was 75% and chance gives 50%. Those cases rest on seven slabs, and no other ligand or sort of surface was tested. With two or more ligands on the atom, one search alone can miss a far lower form. "], "members": [{"member": "MgCl₂", "note": "[Mg's share of the crystal] + 2 NH₃ → Mg(NH₂)₂ + 2 HCl.", "r²SCAN+rVV10": 5.8, "HSE06-D3(BJ)": 5.87, "rev-vdW-DF2": 5.3, "RPBE": 4.5, "ωB97M-V": 5.7}, {"member": "MnCl₂", "note": "[Mn's share of the crystal] + 2 NH₃ → Mn(NH₂)₂ + 2 HCl.", "r²SCAN+rVV10": 5.03, "HSE06-D3(BJ)": 5.2, "rev-vdW-DF2": 4.38, "RPBE": 3.45, "ωB97M-V": 5.24}, {"member": "NiCl₂", "note": "[Ni's share of the crystal] + 2 NH₃ → Ni(NH₂)₂ + 2 HCl. In r²SCAN+rVV10 another spin of Ni(NH₂)₂ lies within 0.3 eV, which the other methods didn't calculate and may prefer.", "r²SCAN+rVV10": 4.72, "HSE06-D3(BJ)": 4.69, "rev-vdW-DF2": 3.74, "RPBE": 2.75, "ωB97M-V": 4.75}], "agreement": {"margin": 0.03, "all methods but RPBE": {"on_each_member's_sign": {"agree": 3, "disagree": 0}, "on_each_pair's_order": {"agree": 3, "disagree": 0}}, "all methods": {"on_each_member's_sign": {"agree": 3, "disagree": 0}, "on_each_pair's_order": {"agree": 3, "disagree": 0}}, "HSE06-D3(BJ) against r²SCAN+rVV10": {"on_each_member's_sign": {"agree": 3, "disagree": 0}, "on_each_pair's_order": {"agree": 3, "disagree": 0}, "mean_difference": 0.07, "mean_absolute_difference_as_percent_of_the_mean_size": 1.7, "mean_absolute_difference_in_changes_between_members_as_percent_of_their_mean_size": 18.5}, "rev-vdW-DF2 against r²SCAN+rVV10": {"on_each_member's_sign": {"agree": 3, "disagree": 0}, "on_each_pair's_order": {"agree": 3, "disagree": 0}, "mean_difference": -0.71, "mean_absolute_difference_as_percent_of_the_mean_size": 13.7, "mean_absolute_difference_in_changes_between_members_as_percent_of_their_mean_size": 44.4}, "ωB97M-V against r²SCAN+rVV10": {"on_each_member's_sign": {"agree": 3, "disagree": 0}, "on_each_pair's_order": {"agree": 3, "disagree": 0}, "mean_difference": 0.0467, "mean_absolute_difference_as_percent_of_the_mean_size": 2.2, "mean_absolute_difference_in_changes_between_members_as_percent_of_their_mean_size": 28.7}, "RPBE against r²SCAN+rVV10": {"on_each_member's_sign": {"agree": 3, "disagree": 0}, "on_each_pair's_order": {"agree": 3, "disagree": 0}, "mean_difference": -1.62, "mean_absolute_difference_as_percent_of_the_mean_size": 31.2, "mean_absolute_difference_in_changes_between_members_as_percent_of_their_mean_size": 62.0}}}]}